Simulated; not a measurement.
{"formula": "Cs3CdBr6", "space_group": "Cmc2_1", "property": "Bader charges", "method": {"name": "r²SCAN+rVV10, with Bader's analysis of the density", "program": "our DFT code", "known_error": "In our tests on over 100 crystals, our DFT code's and VASP's mean charges of an element differed by 0.01 e in the median, and by about 0.3 e at most, in perchlorates, where our DFT code's match a calculation with all the electrons."}, "notes": ["Sites are numbered by element in the order of the structure's list, and are given only where an element's atoms differ by 0.05 e or more.", "A Bader charge is not an oxidation state: in a salt it's usually smaller, and in an alloy it also counts how the atoms share the space.", "Our own script averages the atoms' charges, and gives any maximum of the density on a bond between two like atoms of a non-metal or metalloid to those atoms.", "Electrons between the atoms, as in an electride, count as an atom's unless the density has a maximum there."], "caution": "The crystal's structure or ground state is in some doubt; see the notes after the results.", "structure": {"cell": {"a": 15.472, "b": 19.42, "c": 5.812}, "sites": [["Cs", "4a", 0, 0.1172, 0], ["Cs", "8b", 0.1801, 0.3863, 0.0408], ["Cd", "4a", 0, 0.2947, 0.5912], ["Br", "4a", 0, 0.2888, 0.1248], ["Br", "4a", 0, 0.4287, 0.6201], ["Br", "8b", 0.1472, 0.2314, 0.6409], ["Br", "8b", 0.1584, 0.0017, 0.2714]], "relaxed_in": "r²SCAN+rVV10", "starting_structure": "a calculated one from the Alexandria database"}, "values": {"mean_charges_e": {"Cs": 0.86, "Cd": 1.01, "Br": -0.6}, "charges_of_unlike_sites_e": {"Br1": -0.7, "Br2": -0.68, "Br3": -0.68, "Br4": -0.43}, "mean_basin_volumes_Å3": {"Cs": 40.5, "Cd": 19.1, "Br": 42.4}}, "ground_state": {"method": "r²SCAN+rVV10", "program": "our DFT code", "energy_above_hull_meV_per_atom": 95, "magnetic_order": "none"}, "notes_on_the_results": {"notes": ["The basins leave out 10% of the cell, where the density is under 0.001 electrons per bohr³.", "The remaining notes are on the crystal's structure and ground state.", "In our runs, under 1% of the halogen-rich crystals that began from a measured structure were metals without moments. So the real crystal may distort, split its valences or take moments, and have a gap, though HSE06 seldom opened one in such a metal's own structure."]}, "run_times": {"this_property": ["Our DFT code, r²SCAN+rVV10 single point with Bader charges (20 atoms, 120 k-points): 50 s on 16 vCPUs (Intel Xeon)."]}}